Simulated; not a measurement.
{"formula": "AlVO4", "space_group": "P-1", "property": "point defect", "of": {"defect": "O vacancy", "site": ["O", "2i", 0.1553, 0.3684, 0.6741]}, "method": {"name": "r²SCAN supercell at one k-point, searched from several starting structures in PBEsol, corrected for its size, and set against HSE06's band edges", "program": "VASP 6.6.1, with our DFT code for the band edges and the permittivity, and pydefect 0.10.1 for the correction", "known_error": "Seven anion vacancies' levels were 0.6 eV from measured ones on average; formation energies were 0.5 eV off for Schottky and Frenkel pairs, nearly all in halides, and a like calculation of neutral oxygen vacancies was 0.8 eV off."}, "notes": ["In such a compound of V, HSE06's gap may be too wide as well as too narrow, and the levels' depths err with it. The edges' error also passes into the formation energies of charged states, and of those with a shallow or localised carrier.", "The remaining notes are on the crystal's structure and ground state.", "In our tests on thirteen oxides of pentavalent V, the gap in r²SCAN was from 13% narrower than the measured one to 30% wider, and more often wider."], "caution": "Some of these results are doubtful; see the notes after them.", "structure": {"cell": {"a": 6.523, "b": 7.744, "c": 9.12, "alpha": 96.21, "beta": 107.21, "gamma": 101.43}, "sites": [["Al", "2i", 0.0372, 0.1926, 0.4924], ["Al", "2i", 0.2509, 0.8003, 0.0918], ["Al", "2i", 0.4609, 0.383, 0.7101], ["V", "2i", 0.0029, 0.4963, 0.7552], ["V", "2i", 0.196, 0.1002, 0.8438], ["V", "2i", 0.4831, 0.1997, 0.3751], ["O", "2i", 0.0426, 0.2007, 0.9255], ["O", "2i", 0.0492, 0.0233, 0.6427], ["O", "2i", 0.0492, 0.349, 0.3522], ["O", "2i", 0.1553, 0.3684, 0.6741], ["O", "2i", 0.1594, 0.5976, 0.9319], ["O", "2i", 0.2486, 0.6353, 0.2365], ["O", "2i", 0.2529, 0.7972, 0.5326], ["O", "2i", 0.2577, 0.935, 0.9342], ["O", "2i", 0.3546, 0.2267, 0.5239], ["O", "2i", 0.3582, 0.0093, 0.246], ["O", "2i", 0.4562, 0.2427, 0.8612], ["O", "2i", 0.4778, 0.3818, 0.2852]], "relaxed_in": "r²SCAN", "starting_structure": "a calculated one from the Materials Project"}, "values": {"host_band_gap_eV": 4.72, "stable_charges": [2, 1, 0], "further_charges_may_be_stable": true, "transition_levels": [{"charges": "+2/+1", "above_valence_band_eV": 2.1, "below_conduction_band_eV": 2.62}, {"charges": "+1/0", "above_valence_band_eV": 3.54, "below_conduction_band_eV": 1.17}], "formation_energy_with_fermi_level_at_valence_band_top_eV": {"+2": -1.69, "+1": 0.41, "0": 3.96}, "formation_energy_with_fermi_level_in_mid_gap_eV": 2.77, "growth_for_these_energies": {"favours_the_defect": "most", "chemical_potentials_from_elements_at_0_K_eV": {"O": -1.98}, "in_equilibrium_with": ["solid Al₂O₃ from the Materials Project", "solid V₉O₁₇"]}, "opposite_growth": {"chemical_potentials_from_elements_at_0_K_eV": {"O": -1.1}, "in_equilibrium_with": ["O₂ gas at 1000 K and 1 bar"], "adds_to_formation_energy_eV": 0.88}, "unpaired_electrons": {"+2": 0, "+1": 1, "0": 0}, "capture_of_a_carrier": {"charge_before": 2, "captures": "electron", "zero_phonon_line_eV": 2.61, "relaxation_energy_eV": 0.91, "mean_phonon_energy_meV": 77, "huang_rhys_factor": 11.9, "classical_barrier_to_nonradiative_capture_eV": 0.79, "emission_peak_if_radiative_eV": 1.7, "emission_width_at_300_K_eV": 0.66}}, "ground_state": {"method": "r²SCAN", "program": "our DFT code", "energy_above_hull_meV_per_atom": 0, "magnetic_order": "none"}, "notes_on_the_results": {"notes": ["Charges from +2 to −2 were calculated, in a supercell of 108 atoms whose images lie 10.7 Å apart. There, at one mean-value k-point, away from Γ, VASP relaxed 14 defect structures with PBEsol, and then, with r²SCAN, the best at each charge that the defect held. A relaxation stops, often at its first step in the second functional, once it is predicted to gain under 4 meV more in the first or 8 meV in the second, and that gain is counted. One that runs out of steps may have up to 50 meV left. The size correction (after Kumagai and Oba) uses a static permittivity of 7.8 to 9.4 by axis. Of three sites it is on the one that is lowest at a charge of +2, by 0.06 and 0.77 eV in PBEsol. Its other charges were started only there, and on another site its levels may differ. Of the twelve sites that O has, only three were calculated.", "Aligned by the mean electrostatic potential, HSE06's valence-band top lies 0.73 eV below r²SCAN's, and its conduction-band bottom 0.53 eV above r²SCAN's, whose gap is 3.45 eV with the supercell's settings. Unless it is said below, a deep level stays put while those edges move, so its depth changes by that edge's shift.", "At a charge of +2, its nearest V (at first 1.78 Å away) moves about 0.05 Å outwards, and its 2 nearest Al (at first 1.89 Å away) move about 0.25 Å outwards. At a charge of +1, with one unpaired electron and 80% of the atoms' spin on one V, its nearest V (at first 1.78 Å away) moves by under 0.05 Å on average, and its 2 nearest Al (at first 1.89 Å away) move about 0.2 Å outwards. At a charge of 0, its nearest V (at first 1.78 Å away) moves about 0.1 Å inwards, and its 2 nearest Al (at first 1.89 Å away) move by under 0.05 Å on average.", "At a charge of +2 the defect can capture an electron from the conduction-band bottom, which frees 2.61 eV. The atoms then move, by 2.7 amu^½ Å in mass-weighted distance, and give 0.91 eV to phonons, so the emission peaks at 1.70 eV. Of that relaxation, 0.26 eV is the correction for the cell's size, mostly for the ions' polarisation beyond it. The motion and its forces are only those within the cell. By the forces that set off that motion, the phonons' mean energy is 77 meV, and so the Huang–Rhys factor is 12. That makes the band 0.62 eV wide at half its height in the cold, and 0.66 eV at 300 K. The two states' parabolas cross 0.79 eV up, which is the classical barrier to capture without light. Any error in HSE06's gap passes into these energies. Stiff modes rule the phonons' mean energy, so the Huang–Rhys factor is a lower bound. The electron is taken from its band's edge, though by this method it first traps itself in this crystal, by 0.90 eV, which would lower the zero-phonon line by as much. In our tests in GaN, this method's emission peaks were 0.15 to 0.9 eV too low.", "A separate search, for the crystal's neutral vacancies, which our DFT code relaxed from a learned potential's guesses, found this defect lower, with a formation energy at the valence-band top of 2.21 eV at a charge of 0, though perhaps on another site. So a stable charge or a level may be missing or wrong here.", "O₂ is taken as no richer than at 1000 K and 1 bar, and all else is at 0 K. With the Fermi level less than 0.84 eV above the valence-band top its energy is below zero, so it would form until it had pushed the Fermi level back."]}, "run_times": {"this_property": ["Our DFT code, r²SCAN single point (36 atoms, 24 k-points): 8 s on 16 vCPUs (AMD EPYC).", "Our DFT code, HSE06 single point with band energies (36 atoms, 12 k-points, bands at 4 k-points): 3.2 min on 16 vCPUs (AMD EPYC).", "Our DFT code, r²SCAN single point with band energies (36 atoms, 60 k-points, bands at 4 k-points): 13 s on 16 vCPUs (AMD EPYC).", "Our DFT code, r²SCAN DFPT Γ-point phonons, permittivity and Born charges with their ground state (36 atoms, 24 k-points, further k-points of its own for the field's response): 1.7 min on 16 vCPUs (AMD EPYC).", "pydefect, finite-size charge corrections, 15 runs: 2 to 4 s each on 4 vCPUs (AMD EPYC), summing to 40 s.", "Its runs, timed or not, include those on the perfect crystal, and any on an element, but not those behind its hull of competing phases."]}}